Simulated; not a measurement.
{"formula": "Fr2LiCr3F12", "space_group": "R-3m", "property": "Bader charges", "method": {"name": "r²SCAN+U (U = 1 eV on Cr), with Bader's analysis of the density", "program": "our DFT code", "known_error": "In our tests on over 100 crystals, our DFT code's and VASP's mean charges of an element differed by 0.01 e in the median, and by about 0.3 e at most, in perchlorates, where our DFT code's match a calculation with all the electrons."}, "notes": ["A Bader charge is not an oxidation state: in a salt it's usually smaller, and in an alloy it also counts how the atoms share the space.", "Our own script averages the atoms' charges, and gives any maximum of the density on a bond between two like atoms of a non-metal or metalloid to those atoms.", "The values leave out spin–orbit coupling.", "The remaining notes are on the crystal's structure and ground state.", "Nearly all the compounds of Fr from which the hull is built are copies of like elements' compounds, so a missing competing phase is likelier than usual.", "In our tests on five chlorides and bromides, the gap in r²SCAN with a U was up to 1.5 eV too narrow. We have tested no fluoride, whose gap may be several eV too narrow.", "r²SCAN+U can choose the wrong magnetic order, or give one to a crystal that really has none."], "caution": "The crystal's structure or ground state is in some doubt; see the notes after the results.", "structure": {"cell": {"a": 7.258, "c": 17.973}, "sites": [["Fr", "6c", 0, 0, 0.37], ["Li", "3a", 0, 0, 0], ["Cr", "9d", 0.5, 0, 0.5], ["F", "18h", 0.1282, 0.8718, 0.1866], ["F", "18h", 0.1333, 0.8667, 0.9347]], "relaxed_in": "r²SCAN+U (U = 1 eV on Cr)", "starting_structure": "a guess, made by putting other elements into another crystal's structure, with its cell estimated from like compounds, by learned potentials and a fit to DFT's volumes"}, "values": {"mean_charges_e": {"Fr": 0.96, "Li": 0.93, "Cr": 2.07, "F": -0.75}, "mean_basin_volumes_Å3": {"Fr": 39.6, "Li": 3.0, "Cr": 7.5, "F": 14.1}}, "ground_state": {"method": "r²SCAN+U", "program": "our DFT code", "energy_above_hull_meV_per_atom": 0, "magnetic_order": "ferromagnetic", "kind_of_order_is_decided_in_this_method": false}, "notes_on_the_results": {"notes": ["The remaining notes are on the crystal's structure and ground state.", "The magnetic order is undecided, since the lowest states are too close to rank with confidence."]}, "run_times": {"this_property": ["Our DFT code, r²SCAN+U single point with Bader charges (18 atoms, 6×6×6 k-mesh, spin-polarised): 51 s on 16 vCPUs (Intel Xeon)."]}}